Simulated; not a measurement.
{"step": "SiHBr* → SiH* + Br*", "face": "C54-TiSi₂(111)", "about": "Part of a network of reactions for the thermal atomic layer deposition of TiSi2 on itself. The slab was cut from the crystal at rev-vdW-DF2's lattice (a = 4.805, b = 8.267, c = 8.541 Å), and is 6.9 Å thick, with its lowest 42% of atoms held and Si outermost. In rev-vdW-DF2 it had the lowest surface energy of 26 endings of 9 low-index faces that aren't polar, each in its smallest cell, at chemical potentials midway between those of the film's equilibria with its two neighbouring solids. In rev-vdW-DF2's tests of this slab with Cl, CO and an adatom, a finer k-mesh than the energies' moved an energy of adsorption by up to 0.01 eV (1.1%), a wider cell (where the site was the same) by 0.006 eV (0.5%), and more held layers by 0.04 eV (3.5%), where the percentages are of those energies' mean size. The film is taken to be this form of the crystal, though it may grow in another, or be amorphous.", "method": "Plane-wave PAW DFT in our DFT code. rev-vdW-DF2 made the structures and vibrations, from starts that learned potentials proposed, and r²SCAN+rVV10, optB88-vdW and RPBE are single points on those structures. optB88-vdW is close kin to rev-vdW-DF2, so their agreement shows little, and RPBE has no dispersion, so it binds large fragments too weakly. A star marks what is adsorbed. Each fragment is alone in its cell on a clean face, where a film that grows is crowded and rough. Energies are electronic, with no zero-point energy unless they say so. The slab is Ti24Si48, with its lowest 30 atoms held, in a cell of 1.36 nm² by 22.5 Å, with a dipole correction. Its k-mesh is 2×2 shifted for structures and 3×3 for energies, which are extrapolated from a Gaussian smearing of 0.2 eV. Each energy had a search for lower electronic states. rev-vdW-DF2's also tested for a magnet, and the other methods have spin only where it found one. Wavenumbers are with the slab held still, so by the reduced mass the stretch of a bond to one of its atoms is too low, by up to about half where that atom is much the lighter. Reactants and products are each at their lowest found, and apart, from runs that aren't among those timed here. Atoms count as bonded within 1.22 times the sum of their covalent radii plus 0.1 Å, and hollows of different stacking aren't told apart.", "search": "The learned potential PET-MAD began 18 scans and 40 guesses with the bonds half made, and refined the lowest, which it also tried at 24 other places. Another learned potential climbed from 32 copies of the lowest tops. DFT tried 4 of the lowest paths, and a lower one may exist. Moves between sites and conformers are taken to be faster than the step. One calculator jumped between all these structures, which is the likely cause of any warning on its trajectory's energy.", "known_errors": ["Against 15 barriers of small molecules on Ru, Rh, Ir and NiAl, derived from measurements (three are those of functionals that match molecular beams, one of them RPBE), the mean absolute error was 0.41 eV (46% of the mean size) in rev-vdW-DF2, 0.50 (55%) in r²SCAN+rVV10, 0.35 (39%) in optB88-vdW and 0.16 (18%) in RPBE. On average rev-vdW-DF2 put the 7 from the gas 0.56 eV (77%) too low, the 5 splittings on the surface 0.29 eV (31%) too low and the 3 recombinations 0.28 eV (22%) too high. In rev-vdW-DF2, 29 differences between them of over 0.2 eV (0.87 on average) were 58% off, and 86% had the right sign. So rev-vdW-DF2 missed our pass mark (0.2 eV and 25%, with differences under 50% off and 85% right in sign). RPBE met it. Trends between faces are barely tested. No measured case had a halogen, a precursor or a large ligand, or was on Mo or a silicide.", "A random 162 steps were searched again on PET-MAD alone, about three times as hard and from another seed. In rev-vdW-DF2 its top was over 0.1 eV lower (about 14% of a typical barrier) in 24, and that much higher in 11. Only 10 of the lower ones were converged saddles that lead to the products, and those were at most 0.5 eV lower.", "As a test of the program alone, VASP made r²SCAN+rVV10 single points on the same structures for 1099 steps of smaller fragments without spin. Its barriers differed from our DFT code's by a mean 0.004 eV (0.6% of their mean size), and by at most 0.03."], "outcome": "The top is a saddle that was converged on DFT's forces, with a negative curvature along its mode. DFT relaxations from its two sides gave the structures before and after it. Those could stop at 0.05 eV/Å, so either may be a shelf and no true minimum.", "top_above_the_reactants_eV": {"rev-vdW-DF2": 0.5, "r²SCAN+rVV10": 0.62, "optB88-vdW": 0.49, "RPBE": 0.54, "range": "0.13 eV, 24% of their mean size (0.13 eV without RPBE)"}, "reaction_energy_eV": {"rev-vdW-DF2": 0.02, "r²SCAN+rVV10": 0.12, "optB88-vdW": 0.12, "RPBE": 0.22, "range": "0.20 eV, 167% of their mean size (0.10 eV without RPBE)", "signs": "too near zero to tell"}, "rates": {"about": "By transition-state theory, at kT/h over the highest in free energy of the top and the two sides, with no tunnelling, diffusion or count of equivalent paths. Where two fragments meet, a constant is per site, and is to be multiplied by both coverages. The adsorbate's atoms vibrate harmonically on a rigid slab, with imaginary modes and those under 50 cm⁻¹ raised to that, which understates the entropy of what is loosely bound.", "°C": [200, 300, 400], "forward": {"rev-vdW-DF2_zero_point_change_to_the_top_eV": -0.03, "rev-vdW-DF2_prefactor_over_the_top_at_300_°C_per_s": "4.5e+12", "log10_rate_constant_per_s": {"rev-vdW-DF2": [7.7, 8.6, 9.2], "r²SCAN+rVV10": [6.4, 7.5, 8.3], "optB88-vdW": [7.7, 8.6, 9.3], "RPBE": [7.2, 8.2, 8.9], "range": [1.3, 1.1, 1.0], "range_without_RPBE": [1.3, 1.1, 1.0]}}, "backward": {"rev-vdW-DF2_zero_point_change_to_the_top_eV": -0.02, "rev-vdW-DF2_prefactor_over_the_top_at_300_°C_per_s": "5.8e+12", "log10_rate_constant_per_s": {"rev-vdW-DF2": [7.9, 8.8, 9.4], "r²SCAN+rVV10": [7.6, 8.5, 9.2], "optB88-vdW": [9.0, 9.7, 10.2], "RPBE": [9.4, 10.0, 10.5], "range": [1.8, 1.5, 1.3], "range_without_RPBE": [1.4, 1.2, 1.0]}}}, "in_rev-vdW-DF2": {"apart": {"SiHBr*": "Si to 2 Si and 1 Ti", "Br*": "Br to 1 Si and 1 Ti", "SiH*": "Si to 3 Si and 2 Ti"}, "along_the_path": {"before": {"eV_against_the_top_on_the_structures_mesh": -0.42, "parting_Si1–Br3_Å": 2.27, "bonded": "Si to 2 Si and 1 Ti"}, "top": {"eV_against_the_top_on_the_structures_mesh": 0.0, "parting_Si1–Br3_Å": 3.06, "bonded": "Si to 2 Si and 1 Ti; Br to 1 Si"}, "after": {"eV_against_the_top_on_the_structures_mesh": -0.17, "parting_Si1–Br3_Å": 4.43, "bonded": "Si to 3 Si and 2 Ti; Br to 1 Si"}}, "at_the_top": {"bonds_to_the_slab_Å": {"Si1–Si(s)": [2.41, 2.55], "Si1–Ti(s)": [2.42], "Br3–Si(s)": [2.42]}, "own_bonds_Å": {"Si1–H2": 1.5}, "bader_charge_e": -0.59, "bader_charges_e": {"Si1": 0.59, "H2": -0.59, "Br3": -0.59}, "work_function_eV": {"clean": 4.68, "with_it": 4.83}, "d_band_centre_of_the_bonded_atoms_when_clean_eV": 1.13, "largest_move_of_a_slab_atom_Å": 0.27, "wavenumbers_cm-1": "78i 32 56 151 194 309 418 472 2127", "structure_Å": "Si1 0.00 0.00 1.11; H2 0.86 0.08 2.33; Br3 -1.95 -1.91 2.48; Ti(s) -1.15 0.17 -1.01; Si(s) 0.85 -1.43 -0.64; Si(s) 0.12 2.33 0.09; Si(s) -2.60 -1.60 0.18"}}, "run_times": ["a search for a fragment's poses with the learned potential PET-MAD (75 atoms): 84 s on 16 vCPUs (AMD EPYC).", "a search for a step's saddles with the learned potential PET-MAD (75 atoms): 347 s on 16 vCPUs (AMD EPYC).", "rev-vdW-DF2 search for a saddle and its ends in our DFT code, with the learned potential PET-MAD choosing the steps, 2 runs (75 atoms): 255 to 557 s each on 16 vCPUs (AMD EPYC).", "rev-vdW-DF2 relaxation of a slab in our DFT code (72 atoms): 25 s on 16 vCPUs (AMD EPYC).", "rev-vdW-DF2 single point on a slab in our DFT code, with a search for lower electronic states, 3 runs (72 to 75 atoms): 15 to 176 s each on 16 vCPUs (AMD EPYC).", "r²SCAN+rVV10 single point on a slab in our DFT code, with a search for lower electronic states, 2 runs (72 to 75 atoms): 68 to 102 s each on 16 vCPUs (AMD EPYC).", "optB88-vdW single point on a slab in our DFT code, with a search for lower electronic states, 2 runs (72 to 75 atoms): 23 to 33 s each on 16 vCPUs (AMD EPYC).", "RPBE single point on a slab in our DFT code, with a search for lower electronic states, 2 runs (72 to 75 atoms): 23 to 31 s each on 16 vCPUs (AMD EPYC).", "searches for saddles and their ends with a learned potential, and not DFT (75 atoms): 16 s on one shared H100.", "rev-vdW-DF2 force constants of an adsorbate by finite differences in our DFT code (75 atoms): 128 s on 16 vCPUs (AMD EPYC)."]}